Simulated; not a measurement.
{"formula": "LiAmS2", "space_group": "R-3m", "property": "band gap", "method": {"name": "HSE06, without phonons or spin–orbit coupling", "program": "our DFT code", "known_error": "We have no test on such magnets, and in our tests on four magnetic dioxides of actinides HSE06 missed the measured gap by 0.3 eV on average."}, "notes": ["The least direct gap is taken within one spin.", "With americium this gap may depend on the code: in our one test, of its diiodide, VASP's was 0.4 eV narrower than our DFT code's.", "HSE06's band edges were sought on its k-mesh, at points where the ground state's bands lie at or near their edges, and where its own levels pointed to a narrower gap. So a place that symmetry doesn't fix is usually taken from those bands, and is only rough.", "HSE06 with spin–orbit coupling isn't set up here for magnets.", "Spin–orbit coupling, which is left out, splits a partly filled f shell, and may change this gap markedly.", "Coordinates of k are in the reciprocal axes of the conventional cell.", "The remaining notes are on the crystal's structure and ground state.", "Nearly all the compounds of Am from which the hull is built are copies of like elements' compounds, so a missing competing phase is likelier than usual.", "A partly filled 5f shell has several states in r²SCAN, and a calculation can end in one that is up to 0.1 eV per atom above the lowest, with another gap and another ranking of the magnetic orders. In our tests against measurement, r²SCAN bound trivalent americium too weakly, by about 0.8 eV for each Am atom, and tetravalent by 0.4. So it can make americium divalent where it really isn't.", "The ground state's moments on americium are the spins alone, without the orbital moments that spin–orbit coupling brings. In trivalent americium, the usual kind, the orbital moment cancels the spin, so americium may really have no moment.", "r²SCAN puts the filled 5f levels of americium too high and the empty ones too low, which can close a gap, and then makes its magnetic order unreliable.", "r²SCAN can give a metal moments that are too large, or that the real one lacks, and can choose the wrong order."], "values": {"band_gap_eV": 1.29, "gap_type": "indirect", "valence_top_at": "Γ", "conduction_bottom_at": "near k = (0.39, 0.22, 0.5)", "least_direct_gap_eV": 1.96, "least_direct_gap_at": "zone-boundary point k = (0.5, 0, 0.5)", "band_gap_with_spin_orbit_eV": null}, "structure": {"cell": {"a": 4.024, "c": 18.219}, "sites": [["Li", "3a", 0, 0, 0], ["Am", "3b", 0, 0, 0.5], ["S", "6c", 0, 0, 0.2504]], "relaxed_in": "r²SCAN", "starting_structure": "a guess, made by putting other elements into another crystal's structure, with its cell estimated from like compounds, by learned potentials and a fit to DFT's volumes"}, "ground_state": {"method": "r²SCAN", "program": "our DFT code", "energy_above_hull_meV_per_atom": 13, "band_gap_eV": 0.0, "band_gap_with_spin_orbit_eV": 0.0, "magnetic_order": "ferromagnetic"}, "notes_on_the_results": {"notes": ["Both edges belong to the majority spin.", "The structure was relaxed as a metal's, since r²SCAN leaves it no gap."]}, "run_times": {"this_property": ["Our DFT code, HSE06 single point with band energies, 2 runs (4 atoms, 196 k-points, bands at 7 k-points, spin-polarised): 90 s to 2.5 min each on 16 vCPUs (Intel Xeon).", "Our DFT code, PBEsol+U single point, 2 runs (4 atoms, 32 k-points, spin-polarised): 2 to 8 s each on 4 vCPUs (Intel Xeon).", "Our DFT code, PBEsol+U search for the lowest filling of the orbitals (4 atoms, 32 k-points, spin-polarised, light settings): 12 s on 4 vCPUs (Intel Xeon).", "Together these used 66 vCPU-minutes."]}}